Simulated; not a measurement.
{"material": "amorphous SiO₂/largely crystalline HfO₂ with an oxide layer of Pr, at 10.9×10¹⁴ cations/cm²", "family": "thinner and thicker dipole layers between amorphous silica and largely crystalline hafnia", "design": {"dopant": "Pr", "codopant": null, "share": 50, "cations": 12}, "added_cations_1e14_per_cm2": {"Pr": 10.88}, "method": "Learned potentials made this structure. NEP89 quenched the two films, and PET-MAD relaxed them, and then, with every mass set to 25 u, melted the middle of the stack at 5000 K, held it at 3200 K for 4.5 ps, cooled it to 1400 K in 9 ps and then to 100 K, and relaxed it. r²SCAN in our DFT code at 500 eV (PAW, Γ point, dipole correction) then relaxed it for up to 12 steps, towards 0.12 eV/Å. Atoms tagged 0 stayed where the potentials put them, and those tagged 2 moved as one body. The undoped stacks' and crystalline oxides' values were calculated beforehand in our DFT code, with the same PAW files. A threshold shift is the vacuum step of a blank, which is the same stack with a layer of HfO₂, less this stack's. The learned potential is poor for open 4f shells, so it melted La in place of Pr, and only the DFT relaxation tells the two apart. There Pr is trivalent, with its 4f electrons held in the core, so their levels are left out of the gap. The blank's layer has as many cations as this one. What HSE06 adds to the blank is taken from a blank with eight. No cell was tested for whether bonds still join the silica to the hafnia.", "check_against_measurements": "At this dose the method failed its check. With La, Al and Y, mean shifts from the blank were 0.37 V off, where predicting no shift gives 0.29, though the three came out in the measured order. From the stack with no layer, which wasn't the check's zero, they were 0.20 V off. The measured values were interpolated or scaled from other doses, and the other elements and quantities are unchecked at this one. No measured shift was compared for Pr.", "limits": "There is no silicon channel, gate metal or fixed charge, and the layer was put at the interface by hand. The potentials have no explicit long-range electrostatics. PET-MAD's energies favour large dipoles more than r²SCAN's do, so it probably exaggerates differences between layers. The slab's free faces can set its gap. The melt's height is fixed by an assumed volume for each oxide, which the added thickness mostly repeats.", "note": "This is one small glass. Its step scatters from glass to glass by 0.6 to 1.2 V, depending on the layer, so only the mean of many is a prediction. A state's shares are as our DFT code divides it among the atoms, and another division would give other shares.", "caution": "Some of these results are doubtful; see the notes after them.", "zero_of_the_shifts": "The blank only adds HfO₂ to HfO₂, which should shift nothing, yet its vacuum step lies 0.41 ± 0.05 V from that of the stack with no layer, for an unknown cause. So the zero of these shifts is unsure by about that much, and those from the blank were mostly more negative than the measured ones.", "threshold_shift_of_all_cells_V": {"mean": -0.858, "standard_error": 0.08, "cells": 127, "mean_from_the_stack_with_no_layer": -0.445}, "r2SCAN": {"vacuum_step_hafnia_less_silica_eV": -0.056, "slab_gap_eV": 3.467, "highest_filled_state_shares": {"Si": 0.0, "O": 0.95, "Hf": 0.02, "Pr": 0.02}, "lowest_empty_state_shares": {"Si": 0.0, "O": 0.47, "Hf": 0.53, "Pr": 0.0}, "threshold_shift_V": -0.587, "largest_force_left_eV_per_angstrom": 0.087, "dopants": {"Pr": {"effective_coordination_number": 5.52, "oxygen_bond_angstrom": 2.415, "share_of_its_oxygens_on_Si": 0.29, "share_of_its_oxygens_on_Hf": 0.63}}, "Si_O_Si_bridges": 43, "oxygens_on_one_Si": 10, "O_O_bonds": 0}, "structure_from_the_learned_potentials": {"cell_angstrom": [10.5, 10.5, 31.0], "elements": "Si Si O O Si O Si O Si Si O O O O O O Si O O Si O O Si O O O O O Si O O O O Si O O Si Si O O Si O Si Si O O Si Si O O O O O O Si O O O O O O O Si O O Si O Si Si O O Si O O O O O O Hf O Hf O O O Hf O O O O O O O Hf O O Hf O O O Hf O Hf Hf Hf Hf O Hf O Hf Hf O Hf O O O O O Hf O O Hf Hf O O Hf Hf O O O O O O O O O Hf Hf O O O Hf O Hf Hf O Pr O O Pr O Pr O Pr O Pr O Pr Pr O O O Pr O O O Pr O O Pr Pr O O O Pr", "tags": "010100001110000111011110010011111110011000011100010101100011100111101110222111122111211111221222111121221221211221212112212121111211122211211112111111111111111111111111111111", "positions_angstrom": [[4.026, 0.804, 6.032], [0.891, 2.859, 10.369], [7.85, 9.579, 5.186], [8.355, 6.093, 9.645], [6.425, 9.243, 5.943], [7.815, 1.216, 8.399], [9.622, 6.257, 5.861], [5.628, 2.714, 8.679], [4.832, 8.01, 10.286], [3.228, 4.087, 11.592], [1.852, 8.056, 11.08], [0.784, 2.546, 5.341], [5.471, 4.987, 5.392], [0.204, 5.222, 5.16], [9.85, 6.064, 7.48], [6.256, 7.646, 9.588], [6.897, 2.068, 9.421], [1.903, 9.555, 9.009], [6.724, 6.075, 7.453], [6.83, 6.254, 9.039], [0.329, 4.239, 9.63], [1.859, 3.178, 11.624], [1.555, 6.729, 12.017], [9.876, 7.841, 5.514], [8.093, 5.905, 5.351], [4.72, 9.655, 10.387], [2.8, 4.302, 5.28], [1.184, 4.244, 7.353], [8.984, 6.195, 11.134], [6.354, 1.182, 10.64], [1.282, 6.663, 8.89], [3.697, 3.853, 10.063], [1.398, 3.022, 16.688], [4.806, 4.077, 8.942], [5.827, 5.13, 9.615], [3.598, 0.368, 7.565], [8.024, 10.09, 8.309], [2.107, 7.986, 9.437], [4.703, 7.46, 11.764], [4.524, 2.376, 5.876], [1.084, 0.961, 5.644], [5.212, 10.276, 5.559], [9.383, 9.387, 5.755], [8.616, 3.207, 11.498], [10.023, 2.408, 11.144], [1.713, 1.75, 9.444], [1.238, 4.073, 5.742], [2.177, 0.593, 8.354], [4.113, 4.438, 7.533], [4.774, 0.538, 12.65], [6.049, 7.687, 5.545], [3.665, 7.579, 9.235], [2.629, 0.649, 5.163], [8.307, 9.485, 9.806], [10.416, 3.433, 16.137], [6.734, 9.429, 7.546], [9.28, 9.691, 7.361], [1.032, 0.646, 7.232], [7.797, 3.212, 10.103], [2.626, 5.586, 11.704], [0.049, 6.32, 11.51], [10.432, 10.447, 5.062], [4.257, 4.004, 5.975], [8.004, 2.461, 12.756], [6.789, 8.279, 19.375], [8.342, 9.177, 11.429], [8.306, 7.512, 11.821], [0.467, 5.274, 8.373], [5.64, 10.483, 11.431], [6.842, 9.538, 12.017], [9.16, 2.492, 16.498], [6.55, 6.152, 5.858], [5.484, 9.815, 25.126], [7.95, 8.396, 23.783], [2.935, 9.939, 25.239], [1.336, 9.994, 21.555], [9.238, 3.913, 20.536], [0.086, 1.079, 23.196], [5.415, 1.67, 20.962], [10.458, 9.967, 25.282], [9.786, 1.392, 24.929], [2.521, 10.251, 17.751], [9.469, 6.575, 20.544], [8.564, 1.345, 19.999], [9.553, 4.73, 24.796], [0.108, 3.443, 14.483], [1.604, 1.086, 13.616], [4.938, 6.223, 20.245], [3.827, 0.867, 20.126], [1.493, 6.584, 21.478], [3.046, 6.596, 25.167], [7.974, 4.544, 23.612], [0.124, 8.136, 21.052], [0.55, 3.055, 25.076], [8.419, 6.422, 25.257], [6.706, 10.0, 23.556], [4.027, 2.778, 21.817], [5.578, 2.26, 19.015], [5.303, 5.188, 23.148], [2.858, 7.396, 15.407], [5.514, 1.34, 23.32], [5.551, 8.052, 20.885], [4.189, 8.278, 24.677], [1.879, 3.051, 23.55], [7.956, 9.884, 19.485], [2.702, 8.306, 23.263], [1.591, 10.002, 23.633], [6.46, 8.404, 16.05], [4.241, 1.092, 24.93], [10.365, 1.195, 21.012], [0.178, 8.204, 23.196], [9.611, 8.071, 24.834], [0.359, 6.482, 25.138], [5.376, 8.38, 22.972], [2.78, 4.844, 23.322], [1.012, 1.13, 19.478], [5.767, 1.782, 25.938], [4.436, 4.628, 21.417], [7.065, 6.717, 21.767], [8.637, 3.002, 25.638], [6.915, 6.37, 23.739], [0.591, 4.758, 20.852], [8.025, 0.912, 24.208], [0.759, 5.258, 18.936], [4.309, 4.979, 24.831], [0.884, 9.34, 16.958], [9.115, 7.73, 15.796], [1.309, 7.32, 16.828], [1.053, 8.44, 19.291], [3.466, 3.056, 25.0], [3.789, 8.598, 20.129], [0.224, 4.9, 23.139], [3.981, 7.714, 17.097], [5.538, 6.808, 25.113], [2.719, 1.188, 23.408], [1.673, 6.506, 23.568], [7.738, 5.201, 20.573], [6.439, 10.246, 21.316], [5.998, 4.335, 25.618], [9.278, 9.122, 18.105], [2.436, 10.076, 19.785], [9.345, 9.686, 21.002], [8.157, 9.53, 16.267], [6.827, 2.849, 24.698], [7.17, 5.654, 14.866], [4.755, 9.96, 16.626], [9.514, 9.866, 12.219], [3.976, 4.774, 17.704], [5.896, 7.336, 13.737], [7.547, 5.247, 18.602], [2.656, 9.757, 13.049], [4.203, 8.747, 14.473], [6.031, 2.027, 14.034], [4.164, 3.614, 12.789], [7.743, 2.667, 18.34], [1.965, 9.301, 15.295], [2.532, 2.882, 14.538], [9.645, 6.611, 18.001], [7.463, 0.387, 14.849], [7.164, 0.181, 17.746], [10.04, 10.354, 15.866], [9.341, 5.95, 14.453], [4.27, 6.065, 14.924], [6.32, 3.773, 21.009], [2.736, 4.505, 20.301], [2.799, 6.564, 18.927], [1.003, 2.87, 21.635], [8.644, 4.811, 11.932], [9.727, 1.074, 13.92], [3.055, 2.872, 18.509], [1.583, 7.147, 13.564], [9.957, 4.969, 16.424], [4.361, 1.644, 15.517], [5.737, 6.065, 16.912]]}, "structure_after_r2SCAN": {"cell_angstrom": [10.5, 10.5, 31.0], "elements": "Si Si O O Si O Si O Si Si O O O O O O Si O O Si O O Si O O O O O Si O O O O Si O O Si Si O O Si O Si Si O O Si Si O O O O O O Si O O O O O O O Si O O Si O Si Si O O Si O O O O O O Hf O Hf O O O Hf O O O O O O O Hf O O Hf O O O Hf O Hf Hf Hf Hf O Hf O Hf Hf O Hf O O O O O Hf O O Hf Hf O O Hf Hf O O O O O O O O O Hf Hf O O O Hf O Hf Hf O Pr O O Pr O Pr O Pr O Pr O Pr Pr O O O Pr O O O Pr O O Pr Pr O O O Pr", "tags": "010100001110000111011110010011111110011000011100010101100011100111101110222111122111211111221222111121221221211221212112212121111211122211211112111111111111111111111111111111", "positions_angstrom": [[4.026, 0.804, 6.032], [0.818, 2.845, 10.368], [7.85, 9.579, 5.186], [8.323, 6.098, 9.614], [6.425, 9.243, 5.943], [7.815, 1.216, 8.399], [9.622, 6.257, 5.861], [5.628, 2.714, 8.679], [4.794, 8.04, 10.185], [3.159, 4.092, 11.569], [1.839, 8.076, 11.013], [0.784, 2.546, 5.341], [5.471, 4.987, 5.392], [0.204, 5.222, 5.16], [9.85, 6.064, 7.48], [6.234, 7.652, 9.542], [6.89, 2.064, 9.428], [1.886, 9.557, 8.97], [6.724, 6.075, 7.453], [6.799, 6.25, 9.035], [0.292, 4.223, 9.605], [1.788, 3.195, 11.611], [1.493, 6.747, 11.932], [9.876, 7.841, 5.514], [8.093, 5.905, 5.351], [4.714, 9.684, 10.188], [2.8, 4.302, 5.28], [1.184, 4.244, 7.353], [8.948, 6.236, 11.092], [6.331, 1.193, 10.654], [1.289, 6.653, 8.853], [3.663, 3.83, 10.055], [1.097, 3.036, 16.57], [4.789, 4.064, 8.951], [5.788, 5.138, 9.616], [3.598, 0.368, 7.565], [8.024, 10.09, 8.309], [2.1, 7.988, 9.38], [4.613, 7.516, 11.66], [4.524, 2.376, 5.876], [1.084, 0.961, 5.644], [5.212, 10.276, 5.559], [9.383, 9.387, 5.755], [8.546, 3.253, 11.497], [9.944, 2.43, 11.156], [1.668, 1.732, 9.454], [1.238, 4.073, 5.742], [2.177, 0.593, 8.354], [4.113, 4.438, 7.533], [4.576, 0.487, 12.497], [6.049, 7.687, 5.545], [3.645, 7.582, 9.123], [2.629, 0.649, 5.163], [8.284, 9.48, 9.799], [10.12, 3.451, 16.011], [6.734, 9.429, 7.546], [9.28, 9.691, 7.361], [1.032, 0.646, 7.232], [7.766, 3.242, 10.08], [2.569, 5.596, 11.657], [0.022, 6.345, 11.351], [10.432, 10.447, 5.062], [4.257, 4.004, 5.975], [7.855, 2.555, 12.738], [6.358, 8.36, 19.181], [8.248, 9.188, 11.43], [8.264, 7.526, 11.808], [0.467, 5.274, 8.373], [5.539, 10.463, 11.336], [6.717, 9.504, 11.953], [8.881, 2.451, 16.289], [6.55, 6.152, 5.858], [5.07, 9.895, 24.938], [7.536, 8.475, 23.596], [2.52, 10.018, 25.051], [0.944, 10.076, 21.369], [8.832, 3.986, 20.315], [-0.331, 1.16, 23.009], [5.091, 1.751, 20.748], [10.043, 10.046, 25.094], [9.372, 1.472, 24.741], [2.214, 10.319, 17.602], [9.06, 6.667, 20.325], [8.191, 1.407, 19.813], [9.139, 4.809, 24.608], [-0.144, 3.535, 14.365], [1.35, 1.141, 13.568], [4.585, 6.264, 20.039], [3.551, 0.886, 19.872], [1.095, 6.665, 21.282], [2.632, 6.676, 24.979], [7.56, 4.624, 23.424], [-0.264, 8.21, 20.854], [0.136, 3.135, 24.888], [8.005, 6.501, 25.069], [6.292, 10.08, 23.368], [3.656, 2.821, 21.553], [5.244, 2.39, 18.807], [4.894, 5.248, 22.961], [2.565, 7.449, 15.355], [5.1, 1.419, 23.132], [5.153, 8.113, 20.713], [3.775, 8.358, 24.49], [1.465, 3.131, 23.362], [7.562, 9.943, 19.308], [2.288, 8.385, 23.075], [1.176, 10.081, 23.445], [6.136, 8.397, 15.95], [3.827, 1.172, 24.742], [9.998, 1.249, 20.827], [-0.243, 8.272, 23.0], [9.197, 8.15, 24.646], [-0.055, 6.561, 24.95], [4.965, 8.447, 22.791], [2.365, 4.923, 23.135], [0.677, 1.213, 19.311], [5.353, 1.862, 25.75], [4.064, 4.686, 21.224], [6.673, 6.788, 21.583], [8.222, 3.081, 25.45], [6.501, 6.45, 23.552], [0.195, 4.823, 20.667], [7.611, 0.991, 24.02], [0.383, 5.298, 18.771], [3.894, 5.059, 24.644], [0.568, 9.371, 16.844], [8.758, 7.732, 15.614], [0.964, 7.334, 16.708], [0.688, 8.527, 19.097], [3.051, 3.136, 24.813], [3.366, 8.621, 20.024], [-0.196, 4.99, 22.946], [3.652, 7.781, 17.047], [5.124, 6.888, 24.926], [2.305, 1.267, 23.221], [1.258, 6.585, 23.381], [7.346, 5.285, 20.372], [6.073, 10.304, 21.147], [5.583, 4.414, 25.43], [8.87, 9.12, 17.971], [2.094, 10.144, 19.623], [8.96, 9.754, 20.814], [7.825, 9.537, 16.111], [6.412, 2.928, 24.51], [6.781, 5.595, 14.81], [4.467, 10.03, 16.554], [9.378, 9.928, 12.231], [3.559, 4.856, 17.548], [5.602, 7.386, 13.744], [7.185, 5.286, 18.389], [2.393, 9.776, 13.007], [3.912, 8.827, 14.443], [5.772, 2.021, 13.876], [4.057, 3.601, 12.786], [7.454, 2.758, 18.159], [1.627, 9.317, 15.184], [2.296, 2.927, 14.468], [9.292, 6.672, 17.834], [7.172, 0.366, 14.68], [6.784, 0.237, 17.56], [9.712, 10.348, 15.779], [8.94, 5.855, 14.375], [3.953, 6.128, 14.821], [5.966, 3.84, 20.848], [2.34, 4.573, 20.154], [2.405, 6.617, 18.802], [0.596, 2.941, 21.456], [8.609, 4.861, 11.909], [9.495, 1.142, 13.899], [2.704, 2.928, 18.396], [1.448, 7.216, 13.452], [9.569, 4.938, 16.355], [4.086, 1.684, 15.403], [5.38, 6.122, 16.866]]}, "notes_on_the_results": {"known_limit": "Where our DFT code holds a lanthanide's 4f shell in the core, it uses pslibrary's PAW files with an added f projector. That projector was set by agreement with VASP, so a repeat in VASP isn't wholly independent. "}, "run_times": ["melt and quench of 2 cells with the learned potential PET-MAD, 64 runs (174 atoms): 2,315 to 6,805 s each on 4 vCPUs (AMD EPYC, Intel Xeon).", "r²SCAN relaxation in our DFT code, 128 runs (174 atoms): 188 to 1,014 s each on 16 vCPUs (AMD EPYC, Intel Xeon).", "HSE06 single point in our DFT code, 4 runs (174 atoms): 614 to 946 s each on 16 vCPUs (AMD EPYC, Intel Xeon)."]}